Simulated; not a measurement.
{"formula": "NaBr", "space_group": "Fm-3m", "property": "a first look at the mean thermal expansion and, from orthorhombic up, each axis's", "method": {"name": "quasi-harmonic phonons in a learned potential, starting from the crystal as relaxed in r²SCAN+rVV10", "program": "the learned potential PET-OMAD", "settings": {"potential": "PET-OMAD"}, "run_in": "PET-OMAD", "by_quantity": ["bulk modulus: PET-OMAD, Reuss's bound at 300 K, on a structure that the potential relaxed and DFT didn't", "Grüneisen parameter, linear thermal expansion: PET-OMAD, quasi-harmonic to first order, on a structure that the potential relaxed and DFT didn't, at 300 K", "heat capacity: PET-OMAD, quasi-harmonic to first order, at constant pressure, on a structure that the potential relaxed and DFT didn't, at 300 K"], "in_general": "The potential, not DFT, relaxes the crystal, whose phonons are calculated with it pulled and pushed. Grüneisen's relation gives the expansion, at the volume of 0 K. A potential's phonons can change erratically with strain. Which axis expands most is often wrong. The potential gives the forces and stresses. Our own scripts relax the crystal and take its compliance and force constants by finite differences, phonopy interpolates those, and the scripts sum over the modes.", "caveats": ["This first-order formula was chosen here over the full quasi-harmonic one because it matched measured expansions better, and this crystal may have been among those compared."]}, "structure": {"cell": {"a": 5.897}, "sites": [["Na", "4a", 0, 0, 0], ["Br", "4b", 0.5, 0.5, 0.5]], "relaxed_in": "r²SCAN+rVV10", "starting_structure": "a measured one from the Crystallography Open Database"}, "values": {"mean_linear_thermal_expansion_at_300_K_by_a_learned_potential_in_10⁻⁶/K": 42.3, "mean_linear_thermal_expansion_from_300_to_1000_K_by_a_learned_potential_in_10⁻⁶/K": null, "mean_Grüneisen_parameter_at_300_K_by_a_learned_potential": 1.67, "thermal_pressure_coefficient_at_300_K_by_a_learned_potential_in_MPa/K": 2.55, "Reuss_bulk_modulus_at_300_K_by_a_learned_potential_in_GPa": "17.6 (and 21.0 at 0 K without vibrations)", "heat_capacity_at_constant_pressure_at_300_K_by_a_learned_potential_in_J/(K·mol_of_atoms)": 25.9, "thermal_expansion_along_a_at_300_K_by_a_learned_potential_in_10⁻⁶/K": 42.3, "thermal_expansion_along_b_at_300_K_by_a_learned_potential_in_10⁻⁶/K": 42.3, "thermal_expansion_along_c_at_300_K_by_a_learned_potential_in_10⁻⁶/K": 42.3}, "notes_on_the_results": {"notes": ["Thermal expansion, quasi-harmonic to first order, in the learned potential PET-OMAD, which learned PBEsol. The potential itself relaxed the crystal, to 26.10 Å³ per atom, and every value here is for that structure, which DFT didn't relax. The phonons are on a dense mesh, with the crystal pulled and pushed a little. It leaves out electrons, spins, defects, melting and other changes of phase, and any anharmonicity beyond the modes' shift with strain.", "At 300 K the mean linear coefficient is 42.3 × 10⁻⁶/K. The mean coefficient is 34.1 at 100 K, 40.8 at 200 K and 42.8 at 400 K. By 500 K its mean length has changed by over 1.7%, beyond which this first-order theory isn't trusted. At face value, and if the crystal stays solid, it gives an average of 43.1 from 300 to 1000 K, which isn't counted as a result. The modes and the stiffness are kept as at 0 K, so a real crystal's coefficient usually rises further when hot.", "At 300 K the coefficient is the mean Grüneisen parameter, 1.67, times the heat capacity, 1.53 J/(K cm³), over three times the bulk modulus, 20.1 GPa by Reuss's bound, all at the volume that zero-point motion gives at 0 K. The first two multiply to the thermal pressure coefficient, by which the pressure rises at fixed volume: 2.55 MPa/K.", "The lower half of the modes, at 70 cm⁻¹ on average and with 87% of their kinetic energy on Br, have a Grüneisen parameter of 1.13, and add 14.6 × 10⁻⁶/K to the mean coefficient. For the upper half (144 cm⁻¹, 87% on Na) those are 2.22 and 27.7.", "Zero-point motion changes the static crystal's volume by +1.08%, and warming to 300 K by a further +2.97%. That takes the bulk modulus from the static crystal's 21.0 GPa to 17.6. The heat capacity at 300 K is 24.3 J/(K·mol of atoms) at constant volume, and 25.9 at constant pressure."]}, "run_times": {"this_calculation": ["The learned potential PET-OMAD, relaxation (2 atoms): 10 s on 4 vCPUs (AMD EPYC).", "The learned potential PET-OMAD, relaxation, and quasi-harmonic phonons in supercells (2-atom unit cell): 24 s on 4 vCPUs (AMD EPYC).", "Together these used 2.3 vCPU-minutes."]}}